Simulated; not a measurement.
{"formula": "BaCrC", "space_group": "P4/nmm", "property": "magnetic moments under pressure", "method": {"name": "r²SCAN+rVV10, from cells of slightly less and more volume with the shape and atoms relaxed, at 0 K", "program": "dft", "known_error": "In our tests of r²SCAN on three strongly magnetic metals, the net moment's fall with pressure was within 12% of the measured one in two of them, but three times too small in YFe₂, and in 29 crystals whose d ln m/d ln V was 1 or more, another meta-GGA found no magnetic order in half, and typically differed by a factor of two in the rest."}, "notes": ["Its molecules, chains or layers are only weakly bound to one another, so the modulus, and any slope per GPa, is rough.", "The remaining notes are on the crystal's structure and ground state.", "r²SCAN puts the magnetic metals Cr, Fe and Co too low in energy beside many of their compounds, so one that has been made can seem unstable, most of all where that element is among its competing phases.", "r²SCAN+rVV10 can give a metal moments that are too large, or that the real one lacks, and can choose the wrong order."], "values": {"log_moment_slope_with_log_volume": 0.84, "hydrostatic_bulk_modulus_GPa": 41.8}, "structure": {"origin_choice": 2, "cell": {"a": 3.739, "c": 9.508}, "sites": [["Ba", "2c", 0.25, 0.25, 0.2908], ["Cr", "2a", 0.75, 0.25, 0], ["C", "2c", 0.25, 0.25, 0.9188]], "relaxed_in": "r²SCAN+rVV10", "starting_structure": "a guess, made by putting other elements into a known structure and scaling its cell"}, "ground_state": {"method": "r²SCAN+rVV10", "program": "dft", "energy_above_hull_meV_per_atom": 111, "magnetic_order": "antiferromagnetic"}, "notes_on_the_results": {"notes": ["With 2% less and more volume (steps of 0.02 in ln V), and the shape and atoms relaxed, in the same magnetic order, the pressure changes by +0.85 and −0.82 GPa, which is a bulk modulus of 41.8 GPa. Each 1% of volume changes a by 0.26% and c by 0.49%.", "The integral of the spin density's size, which is 1.13 μB per atom, changes by −1.86% when squeezed and by +1.50% when stretched, so d ln m/d ln V is 0.84."]}, "run_times": {"this_property": ["r²SCAN+rVV10 relaxation in a fixed cell, 7 runs (12 atoms, 507 k-points, spin-polarised): from 13 s (1 step) to 25 s (4 steps) on 16 vCPUs (AMD EPYC), summing to 2.1 min."]}}